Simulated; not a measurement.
{"formula": "RbSn2VF8", "space_group": "P-1", "property": "refractive index and optical absorption", "method": {"name": "r²SCAN+U+rVV10 by independent particles, moved to HSE06's gap, without excitons, local fields, phonons or spin–orbit coupling", "program": "dft", "known_error": "We have no test on magnets, and in our tests on 54 other crystals with direct gaps over 1.2 eV, it missed the refractive index measured below the gap by 3% on average."}, "notes": ["In a magnet one shift for all transitions is crude, and those within an ion's own shell, which colour many such crystals, are missing.", "The onsets share the error of HSE06's gap. In our tests on 44 magnetic insulators of 3d metals, HSE06 missed the measured gap, mostly an edge of absorption, by 0.7 eV on average, and was usually too wide.", "Coordinates of k are in the reciprocal axes of the conventional cell.", "The remaining notes are on the crystal's structure and ground state.", "In our tests on five chlorides and bromides, the gap in r²SCAN with a U was up to 1.5 eV too narrow. We have tested no fluoride, whose gap may be several eV too narrow.", "r²SCAN+U+rVV10 can choose the wrong magnetic order, or give one to a crystal that really has none."], "caution": "Some of these results are doubtful; see the notes after them.", "values": {"refractive_index_at_long_wavelengths": 1.67, "electronic_permittivity": 2.78, "refractive_index_at_589_nm": 1.7, "refractive_index_at_589_nm_by_polarisation": {"at 55° from a": 1.66, "at 28° from b": 1.69, "at 34° from c": 1.73}, "birefringence_at_long_wavelengths": 0.061, "birefringence_at_589_nm": 0.07, "abbe_number": 33, "onset_of_direct_absorption_at_1_per_μm_eV": 3.38, "onset_above_band_gap_eV": 0.12, "onset_of_direct_absorption_at_10_per_μm_eV": 5.88, "direct_absorption_at_589_nm_per_μm": 0, "efficiency_of_an_ideal_solar_cell_0.5_μm_thick_by_direct_absorption_percent": 0.6}, "structure": {"cell": {"a": 4.946, "b": 6.323, "c": 7.343, "alpha": 108.37, "beta": 116.89, "gamma": 83.24}, "sites": [["Rb", "1a", 0, 0, 0], ["Sn", "2i", 0.5194, 0.5506, 0.2558], ["V", "1b", 0, 0, 0.5], ["F", "2i", 0.0527, 0.2495, 0.4243], ["F", "2i", 0.3621, 0.1409, 0.772], ["F", "2i", 0.2425, 0.8299, 0.3665], ["F", "2i", 0.2092, 0.5581, -0.0674]], "relaxed_in": "r²SCAN+U+rVV10 (U = 1 eV on V)", "starting_structure": "a calculated one from the Alexandria database"}, "ground_state": {"method": "r²SCAN+U+rVV10", "program": "dft", "energy_above_hull_meV_per_atom": 21, "magnetic_order": "ferromagnetic", "kind_of_order_is_decided_in_this_method": false}, "notes_on_the_results": {"notes": ["Every transition is moved up by 1.46 eV, which makes the least direct gap 3.32 eV, as in HSE06. The band gap in HSE06 is 3.26 eV, and without phonons nothing is absorbed between the two.", "The transition across r²SCAN+U+rVV10's least direct gap, at the zone-boundary point k = (0, 0.5, 0), is forbidden or nearly so: its Kane energy 2|p|²/m is under 0.01 eV. The first transition at that point whose mean Kane energy is 1 eV or more lies 2.63 eV higher.", "Some polarisation reaches 1 per μm at 3.33 eV, but from 3.52 to 4.00 eV none does, and only at 5.12 eV do they all. The first polarisation lies at 35° from c and the last at 20° from c, 55° apart. In between, the strongest absorption falls back to 0.00 per μm, at 3.70 eV.", "Up to 10 eV, the mean ε₂, smoothed by 0.1 eV, has peaks of 0.30 at 5.2 eV, 3.6 at 7.5 eV and 2.1 at 8.7 eV.", "A weaker band lies below the main absorption, and the onset at 1 per μm may be either's.", "The remaining notes are on the crystal's structure and ground state.", "The crystal's relaxation moved far from the starting structure.", "The crystal's strongest bonds, judged by their lengths, formed layers before its relaxation, and now form a three-dimensional network.", "The magnetic order is undecided, since the lowest states are too close to rank with confidence.", "The gap depends on the order: in r²SCAN+U+rVV10 and on the same k-points, another state, with opposed spins and no net moment, has a gap that is 0.06 eV wider."]}, "run_times": {"this_property": ["HSE06 single point with band energies (12 atoms, 45 k-points, bands at 7 k-points, spin-polarised): 48 s on 16 vCPUs (AMD EPYC).", "r²SCAN+U+rVV10 single point with independent-particle optics (12 atoms, 240 k-points, 100 bands, k·p interpolation between the k-points, spin-polarised): 60 s on 16 vCPUs (AMD EPYC).", "r²SCAN+U+rVV10 single point with independent-particle optics (12 atoms, 240 k-points, 1 k-point for the optics, 24 empty bands, spin-polarised): 60 s on 16 vCPUs (AMD EPYC).", "Together these used 45 vCPU-minutes."]}}